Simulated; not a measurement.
{"formula": "C10H10Br2Cu2N2", "space_group": "P-1", "property": "refractive index and optical absorption", "method": {"name": "r²SCAN+rVV10 by independent particles, moved to HSE06's gap, without excitons, local fields, phonons or spin–orbit coupling", "program": "dft", "known_error": "In our tests on 54 crystals with direct gaps over 1.2 eV, it missed the refractive index measured below the gap by 3% on average, while Abbe numbers were about a quarter too high, and absorption near the edge was often only half the measured."}, "notes": ["The onsets share the error of HSE06's gap. In our tests on 80 compounds of Cu or Ag, HSE06 missed the measured gap by 0.35 eV on average, and was usually too narrow.", "Coordinates of k are in the reciprocal axes of the conventional cell.", "The remaining notes are on the crystal's structure and ground state.", "r²SCAN binds monovalent Cu in halides too weakly against divalent Cu and the metal, by 0.3 to 0.5 eV for each Cu atom in our tests against measurement. So it makes the real CuCl, CuBr and CuI unstable, and halides with less Cu too stable.", "r²SCAN+rVV10 puts Cu's and Ag's filled d levels too high, so such a compound's gap is typically 0.6 to 1.1 eV too narrow, and can close."], "caution": "Some of these results are doubtful; see the notes after them.", "values": {"refractive_index_at_long_wavelengths": 2.02, "electronic_permittivity": 4.09, "refractive_index_at_589_nm": 2.31, "refractive_index_at_589_nm_by_polarisation": {"at 29° from a": 1.87, "at 34° from b": 2.23, "at 4° from c": 2.75}, "birefringence_at_long_wavelengths": 0.432, "birefringence_at_589_nm": 0.879, "abbe_number": null, "onset_of_direct_absorption_at_1_per_μm_eV": 2.14, "onset_above_band_gap_eV": 0.11, "onset_of_direct_absorption_at_10_per_μm_eV": 2.41, "direct_absorption_at_589_nm_per_μm": 0.46, "efficiency_of_an_ideal_solar_cell_0.5_μm_thick_by_direct_absorption_percent": 18.4}, "structure": {"cell": {"a": 7.953, "b": 8.91, "c": 9.222, "alpha": 118.73, "beta": 94.11, "gamma": 101.59}, "sites": [["N", "2i", 0.22, 0.0985, 0.3853], ["N", "2i", 0.2149, 0.0666, 0.6752], ["H", "2i", 0.0243, 0.3962, 0.5564], ["H", "2i", 0.02, 0.3722, 0.8021], ["H", "2i", 0.1694, 0.3819, 0.4158], ["H", "2i", 0.1491, 0.3202, 0.9278], ["H", "2i", 0.2477, 0.5036, 0.6382], ["H", "2i", 0.2448, 0.477, 0.8698], ["H", "2i", 0.3338, 0.8553, 0.1448], ["H", "2i", 0.3086, 0.7908, 0.6493], ["H", "2i", 0.4198, 0.6062, 0.1519], ["H", "2i", 0.4051, 0.5722, 0.4013], ["Cu", "2i", 0.1898, 0.1039, 0.1759], ["Cu", "2i", 0.2183, 0.0438, 0.8733], ["C", "2i", 0.1553, 0.3845, 0.5334], ["C", "2i", 0.1471, 0.3509, 0.8268], ["C", "2i", 0.1873, 0.2228, 0.5266], ["C", "2i", 0.184, 0.2067, 0.6727], ["C", "2i", 0.266, 0.96, 0.3899], ["C", "2i", 0.2613, 0.9428, 0.5347], ["C", "2i", 0.3241, 0.8369, 0.2522], ["C", "2i", 0.3102, 0.8004, 0.5363], ["C", "2i", 0.3727, 0.6996, 0.2572], ["C", "2i", 0.3648, 0.6806, 0.3995], ["Br", "2i", 0.064, 0.7937, 0.8921], ["Br", "2i", 0.449, 0.2459, 0.1146]], "relaxed_in": "r²SCAN+rVV10", "starting_structure": "a measured one from the Crystallography Open Database"}, "ground_state": {"method": "r²SCAN+rVV10", "program": "dft", "energy_above_hull_meV_per_atom": 198, "magnetic_order": "none"}, "notes_on_the_results": {"notes": ["Every transition is moved up by 1.06 eV, which makes the least direct gap 2.05 eV, as in HSE06. The band gap in HSE06 is 2.03 eV, and without phonons nothing is absorbed between the two.", "The transition across r²SCAN+rVV10's least direct gap, at the zone-boundary point k = (0.5, 0, −0.5), is forbidden or nearly so: its Kane energy 2|p|²/m is under 0.01 eV. The first transition at that point whose mean Kane energy is 1 eV or more lies 2.32 eV higher.", "Some polarisation reaches 1 per μm at 2.10 eV, and at 2.44 eV all of them do, a spread of 0.34 eV. The first polarisation lies at 22° from c and the last at 26° from a, 90° apart.", "Up to 9 eV, the mean ε₂, smoothed by 0.1 eV, has 6 peaks, of which the lowest in energy and the most prominent are 2.7 at 2.7 eV, 4.9 at 4.5 eV, 5.6 at 6.1 eV and 3.1 at 8.4 eV.", "Light of 589 nm lies above the direct gap, so the index there is the real part of a complex one, which we haven't tested and which can change fast with the wavelength. The mean index rises by 0.2080 from 656 to 486 nm, for an Abbe number of 6.3, which doesn't count, since the crystal absorbs at or near those wavelengths.", "Sunlight (AM1.5G) offers 14.0 mA/cm² above the band gap of 2.03 eV, of which a film 500 nm thick on a mirror, with no reflection at its front, absorbs 11.6. With only the radiative loss of a perfect absorber with that gap, a film's efficiency would be 18.4%. That is as uncertain as the absorption near the edge.", "The shift exceeds the gap that it corrects, so the strength of the absorption near the edge is uncertain. Local fields would lower the index and the absorption most for light polarised perpendicular to its chains.", "The remaining notes are on the crystal's structure and ground state.", "Its volume ends 5% smaller than in the measured structure from which it began. The calculation leaves out thermal and zero-point expansion."]}, "run_times": {"this_property": ["HSE06 single point with band energies (52 atoms, 3×3×3 k-mesh, bands at 7 k-points): 38 s on 32 vCPUs (AMD EPYC).", "r²SCAN+rVV10 single point with independent-particle optics (52 atoms, 64 k-points, 242 bands, k·p interpolation between the k-points): 69 s on 16 vCPUs (AMD EPYC).", "r²SCAN+rVV10 single point with independent-particle optics (52 atoms, 64 k-points, 1 k-point for the optics, 63 empty bands): 53 s on 16 vCPUs (AMD EPYC).", "Together these used 53 vCPU-minutes."]}}